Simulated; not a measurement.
{"formula": "Ag2CrSe2F", "space_group": "Pmmn", "property": "lattice thermal conductivity", "of": {"temperature_K": 300}, "method": {"name": "harmonic phonons by finite displacements in r²SCAN", "program": "Our DFT code for the forces and phonopy 4.13 for the interpolation, with our own scripts for the force constants and sums", "known_error": "In our tests of r²SCAN, 11 of 136 crystals with a measured structure had an imaginary mode, and in 7 crystals whose lowest mode was at 20i to 73i cm⁻¹, VASP's lay within 9 cm⁻¹ of it."}, "notes": ["The electrons are smeared by 0.15 eV, which weakens any anomaly that comes from the Fermi surface.", "The k-points can move a metal's low modes far: in our tests a denser mesh raised one by half in one metal, and made a large imaginary one real in another.", "The remaining notes are on the crystal's structure and ground state.", "r²SCAN can give a metal moments that are too large, or that the real one lacks, and can choose the wrong order."], "caution": "The crystal's structure or ground state is in some doubt; see the notes after the results.", "values": {"conductivity_W_per_m_K": null}, "structure": {"origin_choice": 2, "cell": {"a": 3.697, "b": 4.971, "c": 11.994}, "sites": [["Ag", "2a", 0.25, 0.25, 0.0869], ["Ag", "2a", 0.25, 0.25, 0.8107], ["Cr", "2a", 0.25, 0.25, 0.4089], ["Se", "2b", 0.25, 0.75, 0.4458], ["Se", "2b", 0.25, 0.75, 0.7394], ["F", "2b", 0.25, 0.75, 0.0431]], "relaxed_in": "r²SCAN", "starting_structure": "a calculated one, made by putting other elements into a structure from the Materials Project or the Crystallography Open Database and relaxing it with the learned potential PET-OMat"}, "ground_state": {"method": "r²SCAN", "program": "our DFT code", "energy_above_hull_meV_per_atom": 224, "magnetic_order": "ferromagnetic", "kind_of_order_is_decided_in_this_method": false}, "notes_on_the_results": {"notes": ["No conductivity was calculated, since the Boltzmann equation needs every phonon to be real.", "There are imaginary modes at 2 of the 8 wavevectors that were calculated. The lowest calculated mode is 37i cm⁻¹ at Γ. It has 71% of its kinetic energy on Ag, 16% on F and 12% on Se, and moves the atoms mostly along b. F moves furthest. So in r²SCAN the crystal would distort at 0 K, but that functional can invent such a mode in a magnetic metal. In our test it gave a stable ferromagnet (hcp Co) a mode of about 250i cm⁻¹ in two codes, where PBEsol has a real one at 266 cm⁻¹.", "The remaining notes are on the crystal's structure and ground state.", "The magnetic order is undecided, since the lowest states are too close to rank with confidence.", "The ground state's bands, in r²SCAN, touch or overlap only slightly, and that functional can close a real gap."]}, "run_times": {"this_property": ["Our DFT code, r²SCAN single point, 94 runs (spin-polarised): from 23 s (12 atoms, 288 k-points) to 8.6 min (24 atoms, 384 k-points) on 16 vCPUs (AMD EPYC), summing to 5.8 h.", "phonopy, phonon spectrum and thermal properties from given force constants (12 atoms): 2 s on 4 vCPUs (AMD EPYC).", "phonopy, phonon density of states from given force constants (12 atoms): 2 s on 4 vCPUs (AMD EPYC).", "Together these used 93 vCPU-hours."]}}